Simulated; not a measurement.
{"material": "amorphous Mg₀.₇Ba₀.₃O₁ on GaN", "family": "amorphous insulators on GaN and silicon carbide", "design": {"channel": "GaN", "host": "Mg", "guest": "Ba", "share": 0.3, "nitrogen": 0}, "what": "band alignment of amorphous Mg₀.₇Ba₀.₃O₁ on GaN(0001)", "method": "The line-up is the mean of 10 stacks in r²SCAN, and the insulator's edges are the median of 6 vibrating cells in dielectric-dependent PBE0. All were quenched with the learned potential PET-MAD. The channel's edges are HSE06's, with spin–orbit coupling. The code is our DFT code, but for the channel's lattice and spin–orbit shift and the permittivity, which are VASP's. The interfaces are abrupt, with no interlayer. A stack has a gap if r²SCAN gives it over 0.3 eV at its one k-point. The others are averaged in, and the barriers are unsound if they are the majority. The optical permittivity is from r²SCAN in VASP.", "check_against_measurements": {"summary": "Barriers for holes were compared with 18 photoemission values from three groups, mostly of simple oxides on GaN. A change of insulator within one group's values was 0.63 eV off, against 1.03 eV for predicting no change, but among the metal oxides alone it was hardly better than predicting no change. Barriers for electrons failed the same check (1.6 eV off, no better than no change), and oxynitrides, the interface's own dipole and the other properties are unchecked.", "properties": {"barrier for holes": {"bar": "missed, with an error in a change of 0.63 eV, where 0.5 was allowed and predicting no change gives 1.03", "least_change_taken_as_resolved": "0.65 eV"}}, "failed": {"barrier for electrons": "an error in a change of 1.63 eV, against a bar of 0.50 and 1.60 for predicting no change"}}, "known_limit": "Against 12 measured cases on GaN and SiC, ten of this method's conduction edges were within about 0.8 eV, as often high as low. MgO's was about 3 eV too low, and that of an oxide of Al and Ti 1.5 eV too high. So a change in the barrier for electrons between insulators was no better than predicting none.", "caveats": ["By our own rule, a cell is partly crystallised if its cations' strongest Bragg peak is over half a perfect crystal's. Glassy ones have 0.15 to 0.4 of it, and some lie between.", "The hybrid's gaps of these glasses can miss those of real films by about 2 eV either way. Silica's is 9.9 eV against a measured 8.9 (Afanas'ev and Stesmans, 2000), and MgO's barriers on GaN are 2.3 eV for holes and 0.1 for electrons, against a measured 1.2 and 2.8 (Supardan and colleagues, 2019)."], "why_null": "On GaN, this method put the conduction edge about 3 eV too low for MgO, and 1.5 eV too high for an oxide of Al and Ti, so it gives no barrier for electrons for insulators like those.", "against_photoemission": "This very pair wasn't compared. In the check's MgO on GaN, the insulator's conduction edge over the channel's valence edge is 2.91 eV below one group's measured value, and the barrier for holes is 1.12 eV above one group's measured value. This design may miss by another amount.", "percent_of_stacks_with_a_gap": 100.0, "channel_gap_ev": 3.154, "values": {"electron_barrier_ev": null, "hole_barrier_ev": 0.44, "insulator_gap_ev": 5.079, "density_g_cm3": 3.943, "optical_permittivity": 3.156}, "standard_errors_of_sampling": {"electron_barrier_ev": null, "hole_barrier_ev": 0.113, "insulator_gap_ev": 0.141, "density_g_cm3": 0.04, "optical_permittivity": 0.028}, "partly_crystallised_but_counted_with_the_rest": {"stacks": "0 of 10", "cells_of_the_glass": "0 of 6"}, "definitions": "The barrier for holes is the channel's valence edge less the insulator's, and that for electrons is the insulator's conduction edge less the channel's. By our own rule, the glass's valence edge passes over one filled level for every 20 anions, which in oxides usually puts it 0.2 to 0.7 eV under the highest, and with nitrogen can put it further. Its conduction edge passes over up to as many empty levels that are spread over fewer than ten atoms.", "run_times": ["r²SCAN and HSE06 on the channel's crystal in our DFT code (4 atoms): 11 s on 16 vCPUs (Intel Xeon).", "melt, quench and vibrations of the glass with PET-MAD, 6 runs (114 atoms): 1,290 to 1,494 s each on 4 vCPUs (Intel Xeon).", "r²SCAN relaxation of the glass in our DFT code, 6 runs (114 atoms): 246 to 1,101 s each on 16 vCPUs (Intel Xeon).", "levels of the glass in our DFT code, once with HSE06 and twice with dielectric-dependent PBE0, 6 runs (114 atoms): 448 to 761 s each on 16 vCPUs (Intel Xeon).", "melt and quench of the insulator on the channel with PET-MAD, 10 runs (297 atoms): 540 to 1,644 s each on 16 vCPUs (AMD EPYC, Intel Xeon).", "r²SCAN relaxation of the stack in our DFT code, 10 runs (387 atoms): 394 to 1,120 s each on 16 vCPUs (Intel Xeon)."]}